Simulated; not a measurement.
{"formula": "Zn2Te3O8", "space_group": "C2/c", "property": "the electronic and static permittivities, Born charges and optical vibrations at Γ", "method": {"name": "the dielectric response, starting from the crystal as relaxed in r²SCAN+D3", "program": "our DFT code", "run_in": "r²SCAN+D3", "as_run": ["Our DFT code calculated the response to a field and the vibrations at Γ by perturbation theory in r²SCAN+D3, for the relaxed crystal. The k-mesh may be coarse for the vibrations. It wasn't refined further, since a small error in their forces would change the static permittivity by under 4%."], "by_quantity": ["birefringence: r²SCAN+D3, of the electrons alone, at long wavelengths; in size", "refractive index: r²SCAN+D3, of the electrons alone, at long wavelengths"], "in_general": "Perturbation theory gives the electronic permittivity and, except in most magnets, the Born charges. Where it can't take the ground state's functional, another stands in. Harmonic vibrations give the ions' part. Against measurements, r²SCAN's electronic permittivity was typically 5% off (HSE06's 2%), at worst 31% high or 66% low, and the top frequency 3%. Across 120 crystals, r²SCAN's static permittivity was typically 4% off below 20, and 21% above. Our DFT code gives the electrons' response and force constants. A repeat uses VASP. Our own scripts take slopes where runs give only forces or Berry phases, impose symmetry and sum rules, find the modes, and apply Gonze and Lee's formulas."}, "caution": "Some of these results are doubtful; see the notes after them.", "structure": {"cell": {"a": 12.596, "b": 5.164, "c": 11.717, "beta": 99.55}, "sites": [["Zn", "8f", 0.2283, 0.2155, 0.3443], ["Te", "4e", 0, 0.8564, 0.25], ["Te", "8f", 0.1353, 0.2027, 0.0524], ["O", "8f", 0.0815, 0.0834, 0.3553], ["O", "8f", 0.1128, 0.1108, 0.6392], ["O", "8f", 0.1958, 0.384, 0.1875], ["O", "8f", 0.2352, 0.5174, 0.4639]], "relaxed_in": "r²SCAN+D3", "starting_structure": "a measured one from the Crystallography Open Database"}, "values": {"electronic_permittivity": 4.13, "static_permittivity": 16.8, "refractive_index": 2.033, "birefringence": 0.247, "lowest_optical_vibration_at_Γ_in_cm⁻¹": 49, "highest_vibration_at_Γ_without_the_longitudinal_shift_in_cm⁻¹": 756, "highest_vibration_at_Γ_with_the_longitudinal_shift_in_cm⁻¹": 765}, "notes_on_the_results": {"notes": ["Our DFT code calculated the response to a field and the vibrations at Γ by perturbation theory in r²SCAN+D3, for the relaxed crystal. The k-mesh may be coarse for the vibrations. It wasn't refined further, since a small error in their forces would change the static permittivity by under 4%.", "Electronic permittivity ε∞, with the ions held: 3.73 along b, and from 3.92 to 4.75 in the plane of a and c, with a mean of 4.13. Well below the gap and above the vibrations, the mean gives a refractive index of 2.033, and the birefringence is 0.247.", "Born charges in e, as means over directions, with their range over an element's sites: Zn +2.46, Te +3.82 to +3.96, O −2.34 to −1.90.", "Static permittivity, with the ions free and the cell held: 10.2 along b, and from 13.6 to 26.7 in the plane of a and c, with a mean of 16.8. Of the 12.7 that the ions add to the mean, 2.81 comes from the vibration at 215 cm⁻¹ (kinetic energy 49% O, 26% Te and 25% Zn), 1.30 from that at 256 cm⁻¹ (51% O, 39% Zn and 11% Te) and 1.26 from that at 169 cm⁻¹ (56% O, 33% Te and 11% Zn). The lowest vibration that adds 0.1 or more is at 56 cm⁻¹ (56% Te, 34% O and 10% Zn), and adds 0.22. The polar vibrations' mean frequency, weighted by what each adds and taken over inverse squares, is 158 cm⁻¹.", "Optical vibrations at Γ, without the longitudinal shift, run from 49 to 756 cm⁻¹, and number 75. The lowest one's kinetic energy is 54% Te, 26% Zn and 20% O, and the highest one's 90% O. With the field that a long polar wave brings, the highest frequency in any direction is 765 cm⁻¹."]}, "run_times": {"this_calculation": ["Our DFT code, r²SCAN+D3 DFPT Γ-point phonons, permittivity and Born charges with their ground state (26 atoms, 24 k-points, 24-point k-mesh for the density and further k-points of its own for the field's response): 2.3 min on 16 vCPUs (Intel Xeon)."]}}